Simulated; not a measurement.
{"material": "amorphous SiO₂/largely crystalline HfO₂ with an oxide layer of 75% Ga and 25% Sn", "family": "dipole layers between amorphous silica and largely crystalline hafnia", "design": {"dopant": "Ga", "codopant": "Sn", "share": 25}, "added_cations_1e14_per_cm2": {"Ga": 5.44, "Sn": 1.81}, "method": "Learned potentials made this structure. NEP89 quenched the two films, and PET-MAD relaxed them, and then, with every mass set to 25 u, melted the middle of the stack at 5000 K, held it at 3200 K for 4.5 ps, cooled it to 1400 K in 9 ps and then to 100 K, and relaxed it. r²SCAN at 500 eV (PAW, Γ point, dipole correction) then relaxed it for up to 12 steps, towards 0.12 eV/Å. Atoms tagged 0 stayed where the potentials put them, and those tagged 2 moved as one body. The undoped stacks' and crystalline oxides' values were calculated beforehand in the DFT code, with the same PAW files. A threshold shift is the vacuum step of a blank, which is the same stack with a layer of HfO₂, less this stack's.", "check_against_measurements": "This method missed its check: for six elements, differences between mean shifts were 0.32 V off, where 0.25 was allowed and predicting no change gives 0.44. That supports a large change's direction, and not its size. The other quantities are unchecked. No measured shift was compared for Ga. No measured shift was compared for Sn.", "limits": "There is no silicon channel, gate metal or fixed charge, and the layer was put at the interface by hand. The potentials have no explicit long-range electrostatics. PET-MAD's energies favour large dipoles more than r²SCAN's do, so it probably exaggerates differences between layers. The slab's free faces can set its gap. The melt's height is fixed by an assumed volume for each oxide, which the added thickness mostly repeats.", "note": "This is one small glass. Its step scatters from glass to glass by 0.6 to 1.2 V, depending on the layer, so only the mean of many is a prediction. A state's shares are as the DFT code divides it among the atoms, and another division would give other shares.", "zero_of_the_shifts": "The blank only adds HfO₂ to HfO₂, which should shift nothing, yet its vacuum step lies 0.26 ± 0.05 V from that of the stack with no layer, for an unknown cause. So the zero of these shifts is unsure by about that much, and those from the blank were mostly more negative than the measured ones.", "threshold_shift_of_all_cells_V": {"mean": 0.078, "standard_error": 0.067, "cells": 119, "mean_from_the_stack_with_no_layer": 0.344}, "r2SCAN": {"vacuum_step_hafnia_less_silica_eV": -1.018, "slab_gap_eV": 2.822, "highest_filled_state_shares": {"Si": 0.0, "O": 0.96, "Hf": 0.04, "Sn": 0.0, "Ga": 0.0}, "lowest_empty_state_shares": {"Si": 0.05, "O": 0.55, "Hf": 0.01, "Sn": 0.37, "Ga": 0.02}, "threshold_shift_V": -1.124, "largest_force_left_eV_per_angstrom": 0.113, "dopants": {"Ga": {"effective_coordination_number": 3.99, "oxygen_bond_angstrom": 1.863, "share_of_its_oxygens_on_Si": 0.55, "share_of_its_oxygens_on_Hf": 0.59}, "Sn": {"effective_coordination_number": 4.35, "oxygen_bond_angstrom": 1.986, "share_of_its_oxygens_on_Si": 0.62, "share_of_its_oxygens_on_Hf": 0.38}}, "Si_O_Si_bridges": 37, "oxygens_on_one_Si": 23, "O_O_bonds": 0}, "structure_from_the_learned_potentials": {"cell_angstrom": [10.5, 10.5, 29.0], "elements": "Si Si O O O Si O Si Si O O Si O O Si O O O O O O Si O O Si Si Si Si O O O Si O O O O Si O Si O O O O O Si O O O Si O O Si O Si O O Si O O O Si O Si O O O O O Si O Si O Hf O Hf O O O O O O O O O Hf Hf Hf Hf O O O O O O O Hf Hf Hf O O O O O Hf Hf O O O O Hf O Hf O O O Hf O Hf Hf O Hf O O Hf O O O O Hf Hf Hf O Hf O O O O O Hf O Hf O O O Sn O O O O O Ga O Ga O O O O Ga Sn O Ga O O Ga Ga", "tags": "110100111011100001001011010000100110001000000011011111000101111100111011111111111121212121222112112221222221222212122122121212212121112121111222111111111111111111111", "positions_angstrom": [[1.985, 5.296, 11.557], [5.811, 7.582, 9.633], [6.332, 1.3, 5.314], [3.104, 3.976, 14.631], [5.314, 8.679, 8.522], [4.929, 1.329, 6.168], [4.942, 1.577, 11.894], [7.86, 4.078, 10.735], [2.202, 9.69, 13.444], [9.841, 3.925, 7.041], [5.47, 3.716, 13.555], [8.376, 0.449, 14.511], [1.26, 3.836, 11.644], [1.359, 10.039, 5.561], [8.41, 9.022, 7.508], [3.289, 8.158, 5.741], [5.456, 6.79, 6.538], [7.739, 2.591, 11.563], [3.045, 9.826, 7.754], [9.927, 9.384, 7.079], [4.554, 6.654, 10.163], [8.284, 3.799, 7.503], [2.709, 2.029, 10.441], [3.404, 8.665, 13.833], [10.483, 0.13, 6.206], [10.494, 7.675, 12.436], [7.74, 1.018, 6.089], [6.879, 6.454, 7.232], [4.402, 2.863, 6.248], [0.426, 1.409, 7.076], [1.881, 10.246, 14.997], [3.821, 6.833, 6.52], [3.861, 0.31, 5.478], [4.571, 1.95, 15.369], [0.539, 4.883, 14.341], [8.003, 7.577, 6.903], [0.567, 2.962, 7.468], [3.082, 6.84, 7.999], [1.179, 2.586, 10.543], [7.867, 2.301, 7.075], [8.279, 9.181, 9.1], [9.19, 0.723, 5.335], [6.716, 6.516, 8.851], [3.444, 5.372, 5.894], [4.472, 10.071, 8.527], [1.948, 3.514, 6.893], [5.587, 9.349, 15.949], [4.166, 10.39, 10.079], [2.856, 9.693, 6.124], [3.4, 5.407, 12.345], [9.485, 1.066, 13.537], [3.512, 5.829, 9.154], [6.682, 8.149, 10.871], [4.777, 6.089, 16.779], [8.104, 3.951, 9.095], [0.556, 2.949, 9.086], [3.469, 4.04, 6.843], [8.069, 9.376, 14.209], [7.447, 10.14, 6.87], [9.383, 8.102, 11.321], [4.589, 3.476, 14.943], [2.717, 0.247, 12.354], [1.585, 3.943, 15.174], [1.014, 6.526, 11.913], [3.98, 4.497, 8.348], [5.157, 0.792, 7.702], [2.226, 5.438, 9.976], [7.975, 10.382, 11.385], [3.652, 0.948, 11.215], [7.414, 4.981, 6.807], [8.134, 8.956, 10.706], [0.853, 8.97, 12.882], [7.571, 5.131, 16.057], [0.079, 4.623, 19.135], [5.581, 9.027, 18.312], [2.144, 2.492, 20.055], [6.966, 1.284, 14.356], [1.073, 2.452, 15.256], [7.248, 4.347, 18.01], [9.096, 4.816, 11.462], [0.794, 2.064, 17.872], [9.256, 0.017, 19.67], [2.258, 9.465, 23.677], [4.668, 5.285, 18.226], [2.256, 2.78, 22.152], [0.597, 6.504, 19.603], [5.755, 8.029, 22.157], [0.56, 0.804, 16.176], [4.006, 6.626, 21.671], [5.534, 7.798, 19.909], [9.257, 9.461, 23.682], [7.505, 9.148, 21.864], [2.255, 1.404, 23.624], [10.458, 7.179, 17.787], [3.842, 2.772, 18.138], [4.008, 0.115, 23.249], [1.993, 3.71, 18.406], [7.434, 1.057, 19.5], [2.256, 6.655, 23.627], [0.506, 9.148, 21.861], [0.509, 6.627, 21.67], [8.899, 2.561, 19.703], [0.506, 3.898, 21.859], [5.756, 2.781, 22.152], [7.507, 0.114, 23.25], [2.254, 4.213, 23.678], [7.504, 6.628, 21.671], [5.802, 2.579, 19.988], [4.005, 1.377, 21.668], [7.506, 5.364, 23.25], [0.508, 1.376, 21.666], [9.256, 2.78, 22.151], [2.385, 5.279, 19.564], [5.757, 4.209, 23.681], [8.113, 4.458, 14.307], [4.006, 5.364, 23.252], [7.507, 1.376, 21.667], [3.151, 8.383, 15.775], [0.507, 5.364, 23.249], [9.257, 6.651, 23.624], [9.384, 8.909, 18.382], [4.006, 3.899, 21.864], [7.5, 9.42, 18.02], [9.256, 8.03, 22.156], [8.495, 6.99, 15.857], [4.009, 9.151, 21.86], [9.256, 1.4, 23.62], [0.477, 10.024, 17.816], [2.257, 8.031, 22.154], [0.684, 0.886, 19.556], [0.507, 0.115, 23.248], [0.212, 1.436, 11.062], [3.859, 6.677, 19.604], [9.509, 7.812, 20.024], [5.756, 9.458, 23.686], [9.741, 6.899, 13.667], [9.257, 4.211, 23.679], [6.26, 6.791, 16.659], [3.961, 1.152, 19.504], [3.884, 6.529, 15.517], [10.477, 6.35, 15.864], [5.757, 1.399, 23.619], [7.507, 3.899, 21.862], [5.753, 6.65, 23.627], [5.328, 5.508, 12.522], [6.56, 1.691, 17.649], [4.257, 0.01, 17.668], [1.605, 4.745, 16.622], [5.689, 10.467, 19.772], [2.392, 10.49, 19.72], [6.344, 2.14, 12.821], [1.384, 7.672, 15.669], [5.633, 3.453, 18.312], [6.424, 4.776, 11.08], [2.212, 7.757, 19.993], [9.387, 4.678, 16.754], [5.38, 4.481, 16.023], [5.503, 0.788, 16.372], [6.906, 8.069, 15.04], [9.108, 0.536, 15.982], [9.012, 3.948, 18.492], [6.297, 6.686, 13.74], [4.041, 7.629, 17.695], [9.431, 5.06, 13.225], [9.12, 1.215, 11.77]]}, "structure_after_r2SCAN": {"cell_angstrom": [10.5, 10.5, 29.0], "elements": "Si Si O O O Si O Si Si O O Si O O Si O O O O O O Si O O Si Si Si Si O O O Si O O O O Si O Si O O O O O Si O O O Si O O Si O Si O O Si O O O Si O Si O O O O O Si O Si O Hf O Hf O O O O O O O O O Hf Hf Hf Hf O O O O O O O Hf Hf Hf O O O O O Hf Hf O O O O Hf O Hf O O O Hf O Hf Hf O Hf O O Hf O O O O Hf Hf Hf O Hf O O O O O Hf O Hf O O O Sn O O O O O Ga O Ga O O O O Ga Sn O Ga O O Ga Ga", "tags": "110100111011100001001011010000100110001000000011011111000101111100111011111111111121212121222112112221222221222212122122121212212121112121111222111111111111111111111", "positions_angstrom": [[1.818, 5.316, 11.503], [5.774, 7.566, 9.618], [6.332, 1.3, 5.314], [2.651, 3.802, 14.384], [5.314, 8.679, 8.522], [4.929, 1.329, 6.168], [4.861, 1.484, 11.789], [7.754, 4.037, 10.686], [1.942, 9.649, 13.333], [9.841, 3.925, 7.041], [5.087, 3.635, 13.346], [7.943, 0.302, 14.453], [1.153, 3.843, 11.596], [1.359, 10.039, 5.561], [8.41, 9.022, 7.508], [3.289, 8.158, 5.741], [5.456, 6.79, 6.538], [7.704, 2.575, 11.556], [3.045, 9.826, 7.754], [9.927, 9.384, 7.079], [4.531, 6.606, 10.166], [8.284, 3.799, 7.503], [2.618, 1.996, 10.429], [3.058, 8.55, 13.726], [10.483, 0.13, 6.206], [10.282, 7.63, 12.385], [7.74, 1.018, 6.089], [6.879, 6.454, 7.232], [4.402, 2.863, 6.248], [0.426, 1.409, 7.076], [1.546, 10.164, 14.876], [3.821, 6.833, 6.52], [3.861, 0.31, 5.478], [4.172, 1.789, 15.064], [0.115, 4.742, 14.155], [8.003, 7.577, 6.903], [0.567, 2.962, 7.468], [3.082, 6.84, 7.999], [1.102, 2.569, 10.556], [7.867, 2.301, 7.075], [8.279, 9.181, 9.1], [9.19, 0.723, 5.335], [6.716, 6.516, 8.851], [3.444, 5.372, 5.894], [4.472, 10.071, 8.527], [1.948, 3.514, 6.893], [5.037, 9.191, 15.78], [4.071, 10.328, 10.055], [2.856, 9.693, 6.124], [3.204, 5.472, 12.308], [9.304, 0.784, 13.684], [3.459, 5.812, 9.149], [6.581, 8.182, 10.86], [4.246, 5.887, 16.555], [8.104, 3.951, 9.095], [0.556, 2.949, 9.086], [3.469, 4.04, 6.843], [7.519, 9.287, 14.052], [7.447, 10.14, 6.87], [9.206, 7.997, 11.244], [4.147, 3.327, 14.676], [2.574, 0.191, 12.289], [1.152, 3.796, 14.971], [0.827, 6.51, 11.883], [3.98, 4.497, 8.348], [5.157, 0.792, 7.702], [2.135, 5.475, 9.93], [7.936, 10.375, 11.385], [3.539, 0.885, 11.176], [7.414, 4.981, 6.807], [8.038, 8.958, 10.686], [0.577, 8.985, 12.743], [7.065, 5.018, 15.826], [-0.526, 4.353, 18.88], [4.999, 8.773, 18.134], [1.513, 2.237, 19.788], [6.738, 1.336, 14.179], [0.643, 2.313, 15.11], [6.685, 4.072, 17.699], [8.936, 4.885, 11.354], [0.128, 1.862, 17.622], [8.648, -0.236, 19.4], [1.591, 9.19, 23.419], [4.098, 5.052, 17.987], [1.589, 2.506, 21.893], [-0.026, 6.237, 19.374], [5.088, 7.755, 21.899], [-0.004, 0.634, 15.904], [3.339, 6.352, 21.413], [4.904, 7.54, 19.701], [8.591, 9.187, 23.423], [6.839, 8.874, 21.606], [1.588, 1.13, 23.366], [9.974, 6.982, 17.578], [3.23, 2.526, 17.859], [3.341, -0.159, 22.99], [1.381, 3.466, 18.154], [6.83, 0.799, 19.273], [1.59, 6.381, 23.368], [-0.16, 8.874, 21.603], [-0.158, 6.353, 21.412], [8.251, 2.317, 19.451], [-0.161, 3.624, 21.6], [5.089, 2.507, 21.893], [6.84, -0.16, 22.992], [1.587, 3.939, 23.42], [6.838, 6.354, 21.412], [5.144, 2.35, 19.742], [3.338, 1.103, 21.409], [6.84, 5.09, 22.992], [-0.158, 1.102, 21.407], [8.59, 2.506, 21.893], [1.77, 5.016, 19.322], [5.091, 3.935, 23.422], [7.653, 4.424, 14.043], [3.339, 5.09, 22.994], [6.841, 1.102, 21.408], [2.691, 8.282, 15.659], [-0.16, 5.09, 22.991], [8.59, 6.377, 23.366], [8.821, 8.679, 18.1], [3.34, 3.624, 21.605], [6.905, 9.133, 17.794], [8.59, 7.756, 21.897], [8.028, 6.902, 15.755], [3.343, 8.877, 21.602], [8.59, 1.126, 23.362], [-0.074, 9.819, 17.545], [1.591, 7.757, 21.896], [0.065, 0.64, 19.284], [-0.16, -0.159, 22.989], [0.118, 1.472, 11.155], [3.224, 6.418, 19.361], [8.868, 7.559, 19.738], [5.089, 9.184, 23.427], [9.463, 6.879, 13.598], [8.59, 3.937, 23.42], [5.728, 6.629, 16.525], [3.323, 0.912, 19.257], [3.373, 6.394, 15.314], [10.055, 6.228, 15.685], [5.091, 1.124, 23.36], [6.84, 3.624, 21.603], [5.087, 6.376, 23.368], [5.122, 5.45, 12.362], [5.925, 1.444, 17.453], [3.583, -0.265, 17.417], [1.14, 4.614, 16.408], [5.054, 10.235, 19.535], [1.769, 10.244, 19.483], [6.195, 2.198, 12.682], [0.906, 7.594, 15.522], [5.044, 3.231, 18.072], [6.26, 4.623, 10.998], [1.575, 7.491, 19.744], [8.856, 4.514, 16.504], [4.878, 4.34, 15.782], [4.817, 0.59, 16.227], [6.445, 7.982, 14.988], [8.508, 0.301, 15.984], [8.44, 3.664, 18.19], [5.956, 6.597, 13.669], [3.468, 7.416, 17.51], [9.069, 5.058, 13.119], [9.059, 1.176, 11.893]]}, "run_times": ["melt and quench of 2 cells with the learned potential PET-MAD, 64 runs (165 atoms): 4,170 to 7,216 s each on 4 vCPUs (AMD EPYC).", "r²SCAN relaxation, 128 runs (165 atoms): 129 to 1,462 s each on 16 vCPUs (AMD EPYC, Intel Xeon).", "HSE06 single point, 4 runs (165 atoms): 573 to 1,313 s each on 16 vCPUs (AMD EPYC, Intel Xeon)."]}